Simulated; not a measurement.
{"formula": "Cs2HfI6", "space_group": "Fm-3m", "property": "Raman spectrum", "method": {"name": "harmonic modes at Γ, from force constants by displacements in r²SCAN+rVV10, and Born charges and Raman tensors by perturbation theory in r²SCAN, with Placzek's formula for a powder's areas at 532 nm and 300 K, off resonance", "program": "The DFT code, with our own scripts for the modes, their symmetries and their areas", "known_error": "In our tests on 40 insulators, half of 110 measured Raman lines were met within 1.4%, and nine in ten within 7%; the line of largest area was the one that is measured strongest in 8 of 10 crystals (whose spectra we took from memory), and no efficiency was set against a measured one."}, "notes": ["Strongest means of largest area. Widths aren't calculated, and a narrow line may stand taller.", "Only a few kinds of bond are examined in naming a mode's motion, so it may also stretch others.", "The values leave out spin–orbit coupling.", "The remaining notes are on the crystal's structure and ground state.", "The gap of a halide in r²SCAN+rVV10 is typically 25 to 35% too narrow, by our tests.", "With spin–orbit coupling a gap in r²SCAN+rVV10 is usually too narrow, so it needn't be nearer the real one than the gap without."], "caution": "Some of these results are doubtful; see the notes after them.", "structure": {"cell": {"a": 11.579}, "sites": [["Cs", "8c", 0.25, 0.25, 0.25], ["Hf", "4a", 0, 0, 0], ["I", "24e", 0.2456, 0, 0]], "relaxed_in": "r²SCAN+rVV10", "starting_structure": "a measured one from the Crystallography Open Database"}, "values": {"lines_allowed_by_symmetry": 4, "strongest_line_cm-1": 82, "strongest_line_percent_of_area": 64, "strongest_line_efficiency_1e-9_per_cm_per_sr": 1100, "total_efficiency_1e-9_per_cm_per_sr": 1800, "lines": [{"frequency_cm-1": 40, "symmetry": "T2g", "area_percent_of_strongest": null, "kinetic_energy_and_motion": "Cs 95%"}, {"frequency_cm-1": 82, "symmetry": "T2g", "area_percent_of_strongest": 100, "kinetic_energy_and_motion": "I 95%; bends HfI₆ groups"}, {"frequency_cm-1": 111, "symmetry": "Eg", "area_percent_of_strongest": "<1", "kinetic_energy_and_motion": "I 100%; stretches Hf–I antisymmetrically"}, {"frequency_cm-1": 149, "symmetry": "A1g", "area_percent_of_strongest": 56, "kinetic_energy_and_motion": "I 100%; stretches Hf–I symmetrically"}], "optical_modes_by_where_symmetry_allows_them": {"Raman": "A1g + Eg + 2T2g", "infrared": "3T1u", "neither Raman nor infrared": "T1g + T2u"}, "mean_electronic_permittivity": 4.04}, "ground_state": {"method": "r²SCAN+rVV10", "program": "dft", "energy_above_hull_meV_per_atom": 0, "magnetic_order": "none"}, "notes_on_the_results": {"notes": ["Its lines under 50 cm⁻¹ aren't counted among the strongest, in the shares or in the efficiencies. They lie close to the laser's own line, and their areas go nearly as the inverse square of an unsure frequency. As calculated, and in percent of the strongest line above 50 cm⁻¹, the area is under 1 at 40 cm⁻¹.", "With a least direct gap of only 2.44 eV in r²SCAN+rVV10, the Raman strengths are rough, and in our test a gap of 1.2 eV gave ZnO the wrong strongest line. They grow fast as a gap narrows, so any error in the gap shows in them, and a laser of 2.33 eV that is near the real gap, or above it, gives other strengths, by resonance.", "The lowest frequency is too near zero to tell whether the crystal would distort, since for such a vibration a real one under 20 cm⁻¹ can't be told from an imaginary one.", "A separate calculation of its harmonic spectrum, by frozen waves, found no imaginary mode at its own wavevectors."]}, "run_times": {"this_property": ["r²SCAN+rVV10 finite-difference Γ-point phonons with their ground state (9 atoms, 4×4×4 k-mesh): 42 s on 16 vCPUs (AMD EPYC).", "r²SCAN DFPT permittivity and Born charges with their ground state (9 atoms, 4×4×4 k-mesh, further k-points of its own for the field's response): 12 s on 16 vCPUs (AMD EPYC).", "r²SCAN DFPT Raman tensors and χ⁽²⁾ with their ground state (9 atoms, 3×3×3 k-mesh, further k-points of its own for the field's response): 81 s on 16 vCPUs (Intel Xeon).", "Together these used 36 vCPU-minutes."]}}